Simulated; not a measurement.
{"formula": "VRh3Zn2", "space_group": "P4/mmm", "property": "relaxed structure and formation energy", "method": {"name": "r²SCAN", "program": "dft", "known_error": "On magnetic metals in our tests, it missed measured formation enthalpies by 0.08 eV per atom and volumes by 2% on average. Its competing phases and elements may have used one too. Put on one zero, their energies agreed within 0.13 meV per atom in nine of ten, but about one magnetic run in fifty ended in another state."}, "notes": ["A learned potential took the relaxation's first steps, and DFT finished it. No distortion of lower symmetry was looked for, except any that an order of spins or orbitals brings, so the crystal may be unstable against one.", "The hull is built from a list of measured and predicted phases of these elements, in the same method. Most of those were relaxed by a learned potential and then loosely by DFT, which in a few left the potential's cell as it was.", "In our tests the cohesive energies of 22 transition metals missed by 0.4 eV per atom on average, and a compound carries its elements' errors in proportion.", "The states at the Fermi level are averaged over about 0.1 eV.", "A label such as Rh1 counts that element's sites, in the structure's order.", "The formation energy is relative to bcc V, fcc Rh and hcp Zn.", "r²SCAN can give a metal moments that are too large, or that the real one lacks, and can choose the wrong order."], "caution": "Some of these results are doubtful; see the notes after them.", "values": {"formation_energy_eV_per_atom": -0.493, "energy_above_hull_meV_per_atom": 38, "cohesive_energy_eV_per_atom": 4.48, "band_gap_eV": 0.0, "states_at_fermi_level_per_eV_per_atom": 0.42, "unenhanced_sommerfeld_coefficient_mJ_per_K2_per_mol_of_atoms": 1.0, "density_g_per_cm3": 10.12, "volume_Å3_per_atom": 13.42, "magnetic_order": "antiferromagnetic", "kind_of_order_is_decided_in_this_method": false, "net_moment_μB_per_formula_unit": 0.0, "dimensions_of_bonding": 3, "is_polar": false, "nearest_neighbours_Å": {"Rh–Zn": 2.57, "V–Rh": 2.57}, "neighbours": {"V": "8 Rh at 2.57 Å, 2 Zn at 2.99 Å and 4 V at 3.02 Å", "Rh1": "8 Zn at 2.57 Å and 6 Rh (2 at 2.99 and 4 at 3.02 Å)", "Rh2": "4 V at 2.57 Å, 4 Zn at 2.64 Å and 6 Rh (1 at 2.87, 1 at 2.99 and 4 at 3.02 Å)", "Zn": "8 Rh (4 at 2.57 and 4 at 2.64 Å), 5 Zn (1 at 2.88 and 4 at 3.02 Å) and 1 V at 2.99 Å"}, "lowest_mixture_of_other_formulas": [{"formula": "VRh4Zn3", "space_group": "R-3m", "share_of_atoms": 0.889, "formation_energy_eV_per_atom": -0.518, "structure_is_by_analogy": true}, {"formula": "VRh", "space_group": "Cmmm", "share_of_atoms": 0.111, "formation_energy_eV_per_atom": -0.442, "structure_is_from": "the Materials Project"}], "energy_above_that_mixture_meV_per_atom": 17}, "structure": {"cell": {"a": 3.016, "c": 8.851}, "sites": [["V", "1a", 0, 0, 0], ["Rh", "1d", 0.5, 0.5, 0.5], ["Rh", "2h", 0.5, 0.5, 0.162], ["Zn", "2g", 0, 0, 0.3375]], "relaxed_in": "r²SCAN", "before_relaxation": {"source": "a calculated one from the Alexandria database", "space_group": "P4/mmm", "cell": {"a": 3.029, "c": 9.039}, "sites": [["V", "1a", 0, 0, 0], ["Rh", "1d", 0.5, 0.5, 0.5], ["Rh", "2h", 0.5, 0.5, 0.1615], ["Zn", "2g", 0, 0, 0.3375]]}}, "notes_on_the_results": {"notes": ["The crystal lies 38 meV per atom above another structure of this formula, one built by analogy with a form of Rh₃Zn₂Si, in space group Cmmm. That structure has a formation energy of −0.531 eV per atom and 13.4 Å³ per atom, and is listed with 12 atoms in its primitive cell. On its own mesh of k-points, that structure's gap is zero in r²SCAN.", "The relaxed crystal is itself among the listed phases, one from Alexandria.", "The magnetic order is undecided, since the lowest states are too close to rank with confidence.", "In its magnetic order, a distortion strains the crystal by up to 2.8%, which is averaged out in the structure that is given."]}, "run_times": {"relaxation_and_ground_state": ["The learned potential PET-OMat, first guess at the structure, which DFT may not use (6 atoms): 11 s on 4 vCPUs (AMD EPYC).", "r²SCAN single point, 11 runs: from 8 s (6 atoms, 486 k-points, light settings) to 24 s (6 atoms, 1,152 k-points, spin-polarised) on 4 vCPUs, summing to 2.5 min.", "r²SCAN single point, 10 runs (spin-polarised): from 9 s (12 atoms, 300 k-points, light settings) to 49 s (24 atoms, 256 k-points, light settings) on 16 vCPUs (AMD EPYC), summing to 3.4 min.", "r²SCAN relaxation (6 atoms, 432 k-points, spin-polarised, 6 steps): 21 s on 4 vCPUs (AMD EPYC).", "r²SCAN relaxation, 3 runs (12 atoms, spin-polarised): from 26 s (240 k-points, 8 steps) to 33 s (280 k-points, 8 steps) on 16 vCPUs (AMD EPYC), summing to 87 s.", "r²SCAN single point, 2 runs (12 atoms, spin-polarised, light settings): 51 s (243 k-points) and 53 s (294 k-points) on 4 vCPUs (AMD EPYC).", "r²SCAN single point with band energies (12 atoms, 576 k-points, bands at 251 k-points, spin-polarised): 30 s on 16 vCPUs (AMD EPYC).", "Together these used 1.7 vCPU-hours."]}}